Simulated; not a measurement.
{"formula": "Zr2Te3", "space_group": "C2/c", "property": "plasma frequency and Fermi velocity", "method": {"name": "r²SCAN+rVV10", "program": "The DFT code and BoltzTraP2 26.3.1", "known_error": "In our tests on 28 metals, its plasma frequencies missed the measured ones by 13% in the median and were mostly too high, most of all in the magnets Fe and FeSn, at 1.7 and 2.6 times the measured."}, "notes": ["BoltzTraP2 interpolated the bands from 644 irreducible k-points. The sums over the Fermi surface are at 300 K, without spin–orbit coupling. The plasma frequency is Drude's, unscreened. All electrons are taken to have one mean free path λ, which isn't calculated. Correlations that make electrons heavier are left out."], "values": {"plasma_frequency_eV": 3.44, "rms_fermi_velocity_1e5_m_per_s": 4.86, "resistivity_times_mean_free_path_1e-16_ohm_m2": 21.5, "lowest_plasma_frequency_eV": 2.45, "highest_plasma_frequency_eV": 4.18, "resistivity_times_mean_free_path_along_best_axis_1e-16_ohm_m2": 15.3, "resistivity_times_mean_free_path_along_worst_axis_1e-16_ohm_m2": 36.7}, "structure": {"cell": {"a": 7.106, "b": 12.104, "c": 6.919, "beta": 109.17}, "sites": [["Zr", "4e", 0, 0.2411, 0.25], ["Zr", "4e", 0, 0.9216, 0.25], ["Te", "4c", 0.25, 0.25, 0], ["Te", "8f", 0.2283, 0.4222, 0.4986]], "relaxed_in": "r²SCAN+rVV10", "starting_structure": "a calculated one from the Alexandria database"}, "ground_state": {"method": "r²SCAN+rVV10", "program": "dft", "energy_above_hull_meV_per_atom": 91, "magnetic_order": "none"}, "notes_on_the_results": {"notes": ["The plasma frequency is 4.18 eV at 15° from the normal to the ab plane, 3.47 along b and 2.45 at 15° from a, with a root mean square of 3.44. On their own k-mesh, these sums have 0.54 states per eV and atom at the Fermi level.", "The resistivity times λ is 15.3 × 10⁻¹⁶ Ω m² at 15° from the normal to the ab plane, 21.4 along b and 36.7 at 15° from a, with a harmonic mean of 21.5.", "The remaining notes are on the crystal's structure and ground state.", "Another structure of this formula, one from the Materials Project in space group R-3, lies 89 meV per atom below the crystal."]}, "run_times": {"this_property": ["r²SCAN+rVV10 single point with band energies, 5 runs (10 atoms, 180 k-points): from 19 s (bands at 88 k-points) to 39 s (bands at 320 k-points) on 16 vCPUs (Intel Xeon), summing to 2.2 min.", "BoltzTraP2, band interpolation and Boltzmann transport, 3 runs (10 atoms, 5 bands): from 5 s (88 irreducible k-points) to 6 s (644 irreducible k-points) on 4 vCPUs (AMD EPYC), summing to 16 s.", "Together these used 37 vCPU-minutes."]}}